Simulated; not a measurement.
{"formula": "TaNiCu", "space_group": "P-6m2", "property": "plasma frequency and Fermi velocity", "method": {"name": "r²SCAN", "program": "The DFT code and BoltzTraP2 26.3.1", "known_error": "In our tests on 28 metals, its plasma frequencies missed the measured ones by 13% in the median and were mostly too high, most of all in the magnets Fe and FeSn, at 1.7 and 2.6 times the measured."}, "notes": ["BoltzTraP2 interpolated the bands from 390 irreducible k-points. The sums over the Fermi surface are at 300 K, without spin–orbit coupling. The plasma frequency is Drude's, unscreened. All electrons are taken to have one mean free path λ, which isn't calculated. Correlations that make electrons heavier are left out."], "structure": {"cell": {"a": 4.157, "c": 2.628}, "sites": [["Ta", "1a", 0, 0, 0], ["Ni", "1d", "1/3", "2/3", 0.5], ["Cu", "1f", "2/3", "1/3", 0.5]], "relaxed_in": "r²SCAN", "starting_structure": "a calculated one from the Alexandria database"}, "values": {"plasma_frequency_eV": 5.73, "rms_fermi_velocity_1e5_m_per_s": 4.92, "resistivity_times_mean_free_path_1e-16_ohm_m2": 7.95, "lowest_plasma_frequency_eV": 5.21, "highest_plasma_frequency_eV": 6.65, "resistivity_times_mean_free_path_along_best_axis_1e-16_ohm_m2": 6.55, "resistivity_times_mean_free_path_along_worst_axis_1e-16_ohm_m2": 8.89}, "ground_state": {"method": "r²SCAN", "program": "dft", "energy_above_hull_meV_per_atom": 95, "magnetic_order": "none"}, "notes_on_the_results": {"notes": ["The plasma frequency is 5.21 eV in the ab plane and 6.65 along c, with a root mean square of 5.73. On their own k-mesh, these sums have 0.68 states per eV and atom at the Fermi level.", "The resistivity times λ is 8.89 × 10⁻¹⁶ Ω m² in the ab plane and 6.55 along c, with a harmonic mean of 7.95."]}, "run_times": {"this_property": ["r²SCAN single point with band energies, 3 runs (3 atoms, 1,500 k-points): from 6 s (bands at 390 k-points) to 19 s (bands at 320 k-points) on 4 vCPUs, summing to 44 s.", "BoltzTraP2, band interpolation and Boltzmann transport, 2 runs (3 atoms, 3 bands): 9 s (160 irreducible k-points) and 9 s (390 irreducible k-points) on 4 vCPUs (Intel Xeon).", "Together these used 4.1 vCPU-minutes."]}}